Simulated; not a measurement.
{"step": "CH2CHCO* → CHCHCO* + H*", "face": "Rh(111)", "about": "Part of a network of reactions for the thermal atomic layer deposition of Rh on itself. The slab was cut from the crystal at rev-vdW-DF2's lattice (a = 3.811 Å), and is 6.6 Å thick, with its lowest 50% of atoms held. In rev-vdW-DF2's tests of this slab with Cl, CO and an adatom, a finer k-mesh than the energies' moved an energy of adsorption by up to 0.01 eV (0.6%), a wider cell (where the site was the same) by 0.04 eV (2.1%), and more held layers by 0.06 eV (3.0%), where the percentages are of those energies' mean size. The clean slab has no moment in rev-vdW-DF2, but r²SCAN+rVV10 has a magnetic state that is 3 meV an atom lower, which isn't used.", "method": "Plane-wave PAW DFT in our DFT code. rev-vdW-DF2 made the structures and vibrations, from starts that learned potentials proposed, and r²SCAN+rVV10, optB88-vdW and RPBE are single points on those structures. optB88-vdW is close kin to rev-vdW-DF2, so their agreement shows little, and RPBE has no dispersion, so it binds large fragments too weakly. A star marks what is adsorbed. Each fragment is alone in its cell on a clean face, where a film that grows is crowded and rough. Energies are electronic, with no zero-point energy unless they say so. The slab is Rh64, with its lowest 32 atoms held, in a cell of 1.01 nm² by 22.5 Å, with a dipole correction. Its k-mesh is 2×2 shifted for structures and 3×3 shifted for energies, which are extrapolated from a Gaussian smearing of 0.2 eV. Each energy had a search for lower electronic states. rev-vdW-DF2's also tested for a magnet, and the other methods have spin only where it found one. Wavenumbers are with the slab held still, so by the reduced mass the stretch of a bond to one of its atoms is too low, by up to about half where that atom is much the lighter. Reactants and products are each at their lowest found, and apart, from runs that aren't among those timed here. Atoms count as bonded within 1.22 times the sum of their covalent radii plus 0.1 Å, and hollows of different stacking aren't told apart.", "search": "The learned potential PET-MAD began 18 scans and 40 guesses with the bonds half made, and refined the lowest, which it also tried at 24 other places. Another learned potential climbed from 32 copies of the lowest tops. DFT tried 4 of the lowest paths, and a lower one may exist. Moves between sites and conformers are taken to be faster than the step. One calculator jumped between all these structures, which is the likely cause of any warning on its trajectory's energy.", "known_errors": ["Against 15 barriers of small molecules on Ru, Rh, Ir and NiAl, derived from measurements (three are those of functionals that match molecular beams, one of them RPBE), the mean absolute error was 0.41 eV (46% of the mean size) in rev-vdW-DF2, 0.50 (55%) in r²SCAN+rVV10, 0.35 (39%) in optB88-vdW and 0.16 (18%) in RPBE. On average rev-vdW-DF2 put the 7 from the gas 0.56 eV (77%) too low, the 5 splittings on the surface 0.29 eV (31%) too low and the 3 recombinations 0.28 eV (22%) too high. In rev-vdW-DF2, 29 differences between them of over 0.2 eV (0.87 on average) were 58% off, and 86% had the right sign. So rev-vdW-DF2 missed our pass mark (0.2 eV and 25%, with differences under 50% off and 85% right in sign). RPBE met it. Trends between faces are barely tested. No measured case had a halogen, a precursor or a large ligand, or was on Mo or a silicide.", "A random 162 steps were searched again on PET-MAD alone, about three times as hard and from another seed. In rev-vdW-DF2 its top was over 0.1 eV lower (about 14% of a typical barrier) in 24, and that much higher in 11. Only 10 of the lower ones were converged saddles that lead to the products, and those were at most 0.5 eV lower.", "As a test of the program alone, VASP made r²SCAN+rVV10 single points on the same structures for 1099 steps of smaller fragments without spin. Its barriers differed from our DFT code's by a mean 0.004 eV (0.6% of their mean size), and by at most 0.03."], "outcome": "The top is a saddle that was converged on DFT's forces, with a negative curvature along its mode. DFT relaxations from its two sides gave the structures before and after it. Those could stop at 0.05 eV/Å, so either may be a shelf and no true minimum.", "top_above_the_reactants_eV": {"rev-vdW-DF2": 0.54, "r²SCAN+rVV10": 0.46, "optB88-vdW": 0.65, "RPBE": 0.66, "range": "0.20 eV, 35% of their mean size (0.19 eV without RPBE)"}, "reaction_energy_eV": {"rev-vdW-DF2": -0.02, "r²SCAN+rVV10": -0.14, "optB88-vdW": 0.09, "RPBE": 0.11, "range": "0.25 eV, of values near zero (0.23 eV without RPBE)", "signs": "differ"}, "rates": {"about": "By transition-state theory, at kT/h over the highest in free energy of the top and the two sides, with no tunnelling, diffusion or count of equivalent paths. Where two fragments meet, a constant is per site, and is to be multiplied by both coverages. The adsorbate's atoms vibrate harmonically on a rigid slab, with imaginary modes and those under 50 cm⁻¹ raised to that, which understates the entropy of what is loosely bound.", "°C": [200, 300, 400], "forward": {"rev-vdW-DF2_zero_point_change_to_the_top_eV": -0.14, "rev-vdW-DF2_prefactor_over_the_top_at_300_°C_per_s": "8.9e+12", "log10_rate_constant_per_s": {"rev-vdW-DF2": [8.7, 9.5, 10.0], "r²SCAN+rVV10": [9.5, 10.1, 10.6], "optB88-vdW": [7.5, 8.5, 9.2], "RPBE": [7.4, 8.4, 9.1], "range": [2.1, 1.7, 1.5], "range_without_RPBE": [2.0, 1.6, 1.4]}}, "backward": {"rev-vdW-DF2_zero_point_change_to_the_top_eV": 0.0, "rev-vdW-DF2_prefactor_over_the_top_at_300_°C_per_s": "1.1e+13", "log10_rate_constant_per_s": {"rev-vdW-DF2": [7.0, 8.1, 8.9], "r²SCAN+rVV10": [6.6, 7.7, 8.6], "optB88-vdW": [7.0, 8.1, 8.9], "RPBE": [7.1, 8.2, 8.9], "range": [0.5, 0.5, 0.3], "range_without_RPBE": [0.4, 0.4, 0.3]}}}, "in_rev-vdW-DF2": {"apart": {"CH2CHCO*": "C to 1 Rh (×2); C to 3 Rh; O to 1 Rh", "CHCHCO*": "C to 3 Rh (×2); C to 1 Rh; O to 1 Rh", "H*": "H to 3 Rh"}, "along_the_path": {"before": {"eV_against_the_top_on_the_structures_mesh": -0.49, "parting_C1–H3_Å": 1.1, "bonded": "C to 1 Rh (×2); C to 3 Rh; O to 1 Rh"}, "top": {"eV_against_the_top_on_the_structures_mesh": 0.0, "parting_C1–H3_Å": 1.57, "bonded": "C to 3 Rh (×2); H to 1 Rh; C to 1 Rh; O to 1 Rh"}, "after": {"eV_against_the_top_on_the_structures_mesh": -0.52, "parting_C1–H3_Å": 2.88, "bonded": "C to 3 Rh (×2); H to 3 Rh; C to 1 Rh; O to 1 Rh"}}, "at_the_top": {"bonds_to_the_slab_Å": {"C1–Rh(s)": [2.02, 2.31, 2.53], "H3–Rh(s)": [1.62], "C4–Rh(s)": [2.19], "C6–Rh(s)": [2.02, 2.33, 2.42], "O7–Rh(s)": [2.13]}, "own_bonds_Å": {"C1–H2": 1.1, "C1–C4": 1.43, "C4–H5": 1.1, "C4–C6": 1.45, "C6–O7": 1.28}, "bader_charge_e": -0.54, "bader_charges_e": {"C1": -0.21, "H2": 0.07, "H3": 0.02, "C4": -0.06, "H5": 0.07, "C6": 0.58, "O7": -1.01}, "work_function_eV": {"clean": 5.43, "with_it": 5.06}, "d_band_centre_of_the_bonded_atoms_when_clean_eV": -1.77, "largest_move_of_a_slab_atom_Å": 0.15, "wavenumbers_cm-1": "791i 119 192 203 315 335 413 438 503 558 594 805 890 1000 1119 1211 1293 1357 1858 2943 3032", "structure_Å": "C1 0.00 0.00 1.70; H2 -0.17 -0.92 2.29; H3 -1.40 0.70 1.74; C4 1.05 0.84 2.19; H5 1.70 0.50 3.00; C6 1.29 2.16 1.65; O7 2.27 2.87 2.07; Rh(s) 0.21 -1.87 0.01; Rh(s) -1.19 0.49 0.14; Rh(s) 1.60 0.45 0.11; Rh(s) 0.20 2.84 0.09; Rh(s) 2.95 2.88 0.05"}}, "run_times": ["a search for a fragment's poses with the learned potential PET-MAD (71 atoms): 310 s on 16 vCPUs (AMD EPYC).", "a search for a step's saddles with the learned potential PET-MAD (71 atoms): 434 s on 16 vCPUs (Intel Xeon).", "rev-vdW-DF2 search for a saddle and its ends in our DFT code, with the learned potential PET-MAD choosing the steps, 2 runs (71 atoms): 337 to 568 s each on 16 vCPUs (AMD EPYC).", "rev-vdW-DF2 relaxation of a slab in our DFT code (64 atoms): 27 s on 16 vCPUs (AMD EPYC).", "rev-vdW-DF2 single point on a slab in our DFT code, with a search for lower electronic states, 3 runs (64 to 71 atoms): 21 to 254 s each on 16 vCPUs (AMD EPYC).", "r²SCAN+rVV10 single point on a slab in our DFT code, with a search for lower electronic states, 2 runs (64 to 71 atoms): 103 to 163 s each on 16 vCPUs (AMD EPYC).", "optB88-vdW single point on a slab in our DFT code, with a search for lower electronic states, 2 runs (64 to 71 atoms): 43 to 49 s each on 16 vCPUs (AMD EPYC).", "RPBE single point on a slab in our DFT code, with a search for lower electronic states, 2 runs (64 to 71 atoms): 26 to 36 s each on 16 vCPUs (AMD EPYC).", "searches for saddles and their ends with a learned potential, and not DFT (71 atoms): 19 s on one shared H100.", "rev-vdW-DF2 force constants of an adsorbate by finite differences in our DFT code, 2 runs (71 atoms): 211 to 262 s each on 16 vCPUs (AMD EPYC)."]}